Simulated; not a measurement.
{"formula": "La6CoNiIn2", "space_group": "P-1", "property": "electric field gradients and quadrupole couplings", "method": {"name": "r²SCAN", "program": "our DFT code", "known_error": "In our tests on 74 crystals, 83 quadrupole couplings of various elements lay typically 10% from the measured ones, and within 25% four times in five, though small ones can be far off."}, "notes": ["The gradients are for atoms at rest. Vzz is the tensor's principal value of largest size. A coupling is the size of eQVzz/h, for the isotope's tabulated quadrupole moment Q (Stone, IAEA, INDC(NDS)-0833, 2021). A site's number counts its element's sites in the structure's order.", "Spin–orbit coupling is left out, which can move the gradients at and beside In. In our tests it moved some heavy elements' by next to nothing, and Bi's in Bi₂Se₃ by over half.", "The gradient at Ni is less sure than the known error says. In our repeats of gradients over 0.3 × 10²¹ V/m² that passed our other checks, our DFT code's and VASP's sizes differed by over a quarter at 17 of 48 sites of Ni and 12 of 44 of Ir, against 4% of all others.", "The remaining notes are on the crystal's structure and ground state.", "r²SCAN puts the magnetic metals Cr, Fe and Co too low in energy beside many of their compounds, so one that has been made can seem unstable, most of all where that element is among its competing phases."], "caution": "Some of these results are doubtful; see the notes after them.", "structure": {"cell": {"a": 7.487, "b": 7.494, "c": 7.665, "alpha": 59.58, "beta": 61.19, "gamma": 89.86}, "sites": [["La", "2i", 0.1962, 0.7163, 0.0489], ["La", "2i", 0.2618, 0.2143, 0.4797], ["La", "2i", 0.2792, 0.2415, 0.9566], ["Co", "1a", 0, 0, 0], ["Ni", "1e", 0.5, 0.5, 0], ["In", "2i", 0.2537, 0.7465, 0.4959]], "relaxed_in": "r²SCAN", "starting_structure": "a calculated one from the Alexandria database"}, "values": {"sites": {"La1": {"Vzz_1e21_V_per_m2": 14.7, "asymmetry": 0.34, "isotope": "139La", "quadrupole_coupling_size_MHz": 73.3, "highest_NQR_line_MHz": 15.5}, "La2": {"Vzz_1e21_V_per_m2": 4.74, "asymmetry": 0.24, "isotope": "139La", "quadrupole_coupling_size_MHz": 23.6, "highest_NQR_line_MHz": 5.03}, "La3": {"Vzz_1e21_V_per_m2": 14.1, "asymmetry": 0.33, "isotope": "139La", "quadrupole_coupling_size_MHz": 70.2, "highest_NQR_line_MHz": 14.9}, "Co": {"Vzz_1e21_V_per_m2": -12.3, "asymmetry": 0.03, "isotope": "59Co", "quadrupole_coupling_size_MHz": 125, "highest_NQR_line_MHz": 26.8}, "Ni": {"Vzz_1e21_V_per_m2": 5.22, "asymmetry": 0.14, "isotope": "61Ni", "quadrupole_coupling_size_MHz": 20.4, "highest_NQR_line_MHz": 10.2}, "In": {"Vzz_1e21_V_per_m2": -2.02, "asymmetry": 0.79, "Vzz_axis": "at 84° to its shortest bond (to La)", "isotope": "115In", "quadrupole_coupling_size_MHz": 37.7, "highest_NQR_line_MHz": 5.96}}}, "ground_state": {"method": "r²SCAN", "program": "our DFT code", "energy_above_hull_meV_per_atom": 58, "magnetic_order": "none"}, "notes_on_the_results": {"notes": ["By Löwdin's projections, In's p orbital along the axis of Vzz holds 0.87 electrons, and the two across it 0.83 each on average. These counts move charge from anions to cations, so they compare only between sites with like neighbours, and to about 0.03 electron. In our tests an imbalance of under 0.2 electron followed the gradient poorly.", "At La1, La2, La3, Co and Ni, a coarser mesh of k-points may change the gradient by up to a quarter, or by 0.04 × 10²¹ V/m² where it is small."]}, "run_times": {"this_property": ["Our DFT code, r²SCAN single point with electric field gradients, 2 runs (10 atoms): 70 s (9×9×9 k-mesh) and 1.9 min (11×11×11 k-mesh) on 16 vCPUs (AMD EPYC).", "Our DFT code, r²SCAN single point (10 atoms, 7×7×7 k-mesh): 45 s on 16 vCPUs (AMD EPYC).", "Together these used 60 vCPU-minutes."]}}